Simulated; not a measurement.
{"formula": "Hf6ZrTi2", "space_group": "P6/mmm", "property": "magnetic ground state among collinear orders", "method": {"name": "r²SCAN", "program": "dft", "known_error": "On metals with no moment on V to Ni or in an f shell in our tests, it told rightly whether a magnet has a net moment or is an antiferromagnet in 4 of 7, gave moments to 7 of 18 that have no magnetic order, and made weak magnets' moments several times too large. Its competing phases and elements may have used any of our builds. Put on one zero, their energies agreed within 0.13 meV per atom in nine of ten, but about one magnetic run in fifty ended in another state."}, "notes": ["The moments are spins alone, and a site's is that within a sphere whose radius is about 0.4 of its atom's shortest bond.", "A label such as Hf2 counts that element's sites, in the structure's order.", "The values with spin–orbit coupling rest on a further run, with no atom moved and the spins started along c. All the others leave it out.", "r²SCAN can give a metal moments that are too large, or that the real one lacks, and can choose the wrong order."], "caution": "Some of these results are doubtful; see the notes after them.", "structure": {"cell": {"a": 4.927, "c": 9.147}, "sites": [["Hf", "2e", 0, 0, 0.3372], ["Hf", "4h", "1/3", "2/3", 0.1731], ["Zr", "1a", 0, 0, 0], ["Ti", "2d", "1/3", "2/3", 0.5]], "relaxed_in": "r²SCAN", "starting_structure": "a calculated one from the Alexandria database"}, "values": {"magnetic_order": "antiferromagnetic", "kind_of_order_is_decided_in_this_method": true, "net_moment_μB_per_formula_unit": 0.0, "site_moments_μB": {"Hf2": [0.11, -0.11], "Ti": [0.89, -0.89]}, "with_spin_orbit": {"sizes_of_spin_moments_μB": {"Ti": 0.87}}, "without_it_on_the_same_k_points": {"sizes_of_spin_moments_μB": {"Ti": 0.88}}, "list_of_orders": [{"order": "the ground state's order (spins opposed in all of the Ti–Ti pairs at 2.84 Å and none at 9.15 Å)", "energy_meV_per_magnetic_atom": -28}, {"order": "spins opposed in all of the Ti–Ti pairs at 2.84 Å and all at 9.15 Å", "energy_meV_per_magnetic_atom": -25}, {"order": "parallel spins (0.6 μB on Ti)", "energy_meV_per_magnetic_atom": 0}, {"order": "spins opposed in 2/3 of the Ti–Ti pairs at 2.84 Å and all at 9.15 Å (0.4 μB on Ti)", "energy_meV_per_magnetic_atom": 1.1}]}, "ground_state": {"method": "r²SCAN", "program": "dft", "energy_above_hull_meV_per_atom": 60}, "notes_on_the_results": {"notes": ["By their coarse meshes of k-points, the list's energies can be several meV off.", "Spins are opposed in all of the Ti–Ti pairs at 2.84 Å. The spins form alternating (100) layers, 1.4 to 2.8 Å apart.", "This is the lowest state found from nine collinear starts. The list's distances and energies, per Ti, are from rougher runs with fewer k-points, on the structure relaxed from parallel spins. With the two compared states relaxed and with the full k-points, this state lies 35 meV per Ti below parallel spins. The list leaves out further states, from +1.9 up."]}}